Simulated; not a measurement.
{"formula": "Ba3WO6", "space_group": "Fm-3m", "property": "refractive index and optical absorption", "method": {"name": "r²SCAN by independent particles, moved to HSE06's gap, without excitons, local fields, phonons or spin–orbit coupling", "program": "dft", "known_error": "In our tests on 54 crystals with direct gaps over 1.2 eV, it missed the refractive index measured below the gap by 3% on average, while Abbe numbers were about a quarter too high, and absorption near the edge was often only half the measured."}, "notes": ["If p, d or f levels of W form a band edge, spin–orbit coupling mixes them, which can brighten a weak or forbidden transition, though not one that parity forbids.", "The onsets share the error of HSE06's gap. In our tests on 35 oxides of early transition metals to which it gave over 4 eV, HSE06's gap was always wider than the measured one, mostly an edge of absorption, by 1.0 eV on average.", "The remaining notes are on the crystal's structure and ground state.", "A real form can lie above another if it is made at high pressure or temperature. DFT can also misrank two forms, as r²SCAN puts rutile above anatase, and hcp Co above bcc.", "In a wide-gap oxide of Ti, V, Nb, Ta, Mo or W, the gap in r²SCAN is typically 0 to 15% below the measured edge of absorption, by our tests."], "structure": {"cell": {"a": 8.853}, "sites": [["Ba", "4a", 0, 0, 0], ["Ba", "8c", 0.25, 0.25, 0.25], ["W", "4b", 0.5, 0.5, 0.5], ["O", "24e", 0.2831, 0, 0]], "relaxed_in": "r²SCAN", "starting_structure": "a calculated one from the Materials Project"}, "values": {"refractive_index_at_long_wavelengths": 2.03, "electronic_permittivity": 4.11, "refractive_index_at_589_nm": 2.08, "abbe_number": 27, "onset_of_direct_absorption_at_1_per_μm_eV": 4.41, "onset_above_band_gap_eV": 0.32, "onset_of_direct_absorption_at_10_per_μm_eV": 5.17, "direct_absorption_at_589_nm_per_μm": 0, "efficiency_of_an_ideal_solar_cell_0.5_μm_thick_by_direct_absorption_percent": 0.0}, "ground_state": {"method": "r²SCAN", "program": "dft", "energy_above_hull_meV_per_atom": 106, "magnetic_order": "none"}, "notes_on_the_results": {"notes": ["Every transition is moved up by 0.95 eV, which makes the least direct gap 4.13 eV, as in HSE06. The band gap in HSE06 is 4.09 eV, and without phonons nothing is absorbed between the two.", "The transition across r²SCAN's least direct gap, at X, is forbidden or nearly so: its Kane energy 2|p|²/m is under 0.01 eV. The first transition at that point whose mean Kane energy is 1 eV or more lies 1.01 eV higher.", "Up to 11 eV, the mean ε₂, smoothed, has peaks of 8.6 at 5.9 eV and 5.3 at 7.3 eV.", "The remaining notes are on the crystal's structure and ground state.", "The crystal lies 106 meV per atom above another structure of this formula, one built by analogy with a form of Sr₃WO₆, in space group P1."]}, "run_times": {"this_property": ["HSE06 single point with band energies (10 atoms, 3×3×3 k-mesh, bands at 2 k-points): 43 s on 16 vCPUs (Intel Xeon).", "r²SCAN single point with independent-particle optics, 2 runs (10 atoms, 5×5×5 k-mesh): 5 s (1 k-point for the optics, 38 empty bands) and 66 s (56 empty bands) on 4 vCPUs (AMD EPYC).", "Together these used 16 vCPU-minutes."]}}